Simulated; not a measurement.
{"formula": "Sc6PtGa2", "space_group": "Immm", "property": "relaxed structure and formation energy", "method": {"name": "r²SCAN", "program": "dft", "known_error": "On alloys and other crystals with few anions or none in our tests, it missed measured formation enthalpies by 0.05 eV per atom and volumes by 1.5% on average. Its competing phases and elements may have used any of our builds. Put on one zero, their energies agreed within 0.13 meV per atom in nine of ten, but about one magnetic run in fifty ended in another state."}, "notes": ["A learned potential took the relaxation's first steps, and DFT finished it. No distortion of lower symmetry was looked for, except any that an order of spins or orbitals brings, so the crystal may be unstable against one.", "The values with spin–orbit coupling rest on a further run, with no atom moved and the spins started along c. All the others leave it out.", "The hull is built from a list of measured and predicted phases of these elements, in the same method. Most of those were relaxed by a learned potential and then loosely by DFT, which in a few left the potential's cell as it was.", "In our tests the cohesive energies of 22 transition metals missed by 0.4 eV per atom on average, and a compound carries its elements' errors in proportion.", "The states at the Fermi level are averaged over about 0.1 eV.", "A label such as Sc1 counts that element's sites, in the structure's order.", "The formation energy is relative to hcp Sc (ferromagnetic in r²SCAN, unlike the real metal; the moments lower that metal by about 40 meV per Sc atom), fcc Pt and α-Ga.", "Our list of phases has no other structure of this formula, so none was compared."], "caution": "Some of these results are doubtful; see the notes after them.", "values": {"formation_energy_eV_per_atom": -0.657, "energy_above_hull_meV_per_atom": 54, "cohesive_energy_eV_per_atom": 4.6, "band_gap_eV": 0.0, "states_at_fermi_level_per_eV_per_atom": 0.59, "unenhanced_sommerfeld_coefficient_mJ_per_K2_per_mol_of_atoms": 1.39, "density_g_per_cm3": 5.4, "volume_Å3_per_atom": 20.66, "magnetic_order": "ferromagnetic", "kind_of_order_is_decided_in_this_method": true, "net_moment_μB_per_formula_unit": 0.59, "formation_energy_with_spin_orbit_eV_per_atom": -0.656, "band_gap_with_spin_orbit_eV": 0.0, "states_at_fermi_level_with_spin_orbit_per_eV_per_atom": 0.61, "dimensions_of_bonding": 3, "is_polar": false, "nearest_neighbours_Å": {"Ga–Ga": 2.43, "Sc–Ga": 2.67, "Sc–Pt": 2.82}, "neighbours": {"Sc1": "3 Ga (1 at 2.67 and 2 at 2.85 Å), 1 Pt at 3.06 Å and 9 Sc at 3.16 to 3.46 Å", "Sc2": "2 Ga at 2.78 and 2.92 Å, 2 Pt at 2.82 and 2.94 Å and 9 Sc at 3.16 to 3.42 Å", "Sc3": "3 Ga (1 at 2.82 and 2 at 2.89 Å), 2 Pt at 2.87 and 3.52 Å and 9 Sc at 3.13 to 3.46 Å", "Pt1": "8 Sc (4 at 2.87 and 4 at 2.94 Å) and 2 Ga at 3.03 Å", "Pt2": "12 Sc (4 at 2.82, 4 at 3.06 and 4 at 3.52 Å) [distorted icosahedron]", "Ga1": "1 Ga at 2.73 Å, 8 Sc (2 at 2.78, 2 at 2.82 and 4 at 2.85 Å) and 1 Pt at 3.03 Å", "Ga2": "1 Ga at 2.43 Å and 8 Sc (2 at 2.67, 4 at 2.89 and 2 at 2.92 Å)"}, "lowest_mixture_of_other_formulas": [{"formula": "Sc2Ga", "space_group": "P6_3/mmc", "share_of_atoms": 0.667, "formation_energy_eV_per_atom": -0.543, "structure_is_by_analogy": true}, {"formula": "Sc2Pt", "space_group": "Pnma", "share_of_atoms": 0.333, "formation_energy_eV_per_atom": -1.047, "structure_is_from": "the Materials Project"}], "energy_above_that_mixture_meV_per_atom": 54}, "structure": {"cell": {"a": 8.789, "b": 9.018, "c": 9.381}, "sites": [["Sc", "8l", 0, 0.2882, 0.3279], ["Sc", "8m", 0.1901, 0, 0.2583], ["Sc", "8n", 0.1781, 0.267, 0], ["Pt", "2a", 0, 0, 0], ["Pt", "2c", 0.5, 0.5, 0], ["Ga", "4e", 0.3447, 0, 0], ["Ga", "4j", 0.5, 0, 0.3707]], "relaxed_in": "r²SCAN", "before_relaxation": {"source": "a calculated one from the Alexandria database", "space_group": "Immm", "cell": {"a": 8.827, "b": 9.071, "c": 9.353}, "sites": [["Sc", "8l", 0, 0.284, 0.3278], ["Sc", "8m", 0.1894, 0, 0.2582], ["Sc", "8n", 0.1784, 0.2676, 0], ["Pt", "2a", 0, 0, 0], ["Pt", "2c", 0.5, 0.5, 0], ["Ga", "4e", 0.3468, 0, 0], ["Ga", "4j", 0.5, 0, 0.3681]]}}, "notes_on_the_results": {"notes": ["DFT often gives a metal weak moments that the real one lacks, so this one's may not be real."]}, "run_times": {"relaxation_and_ground_state": ["The learned potential PET-MAD, first guess at the structure, which DFT may not use (18 atoms): 17 s on 4 vCPUs (AMD EPYC).", "r²SCAN single point, 2 runs (18 atoms): 12 s (96 k-points, light settings) and 19 s (3×3×3 k-mesh, spin-polarised) on 4 vCPUs (Intel Xeon).", "r²SCAN single point, 10 runs: from 8 s (18 atoms, 96 k-points, spin-polarised, light settings) to 82 s (36 atoms, 48 k-points, spin-polarised, light settings) on 16 vCPUs, summing to 5.2 min.", "r²SCAN relaxation, 3 runs (18 atoms): from 14 s (96 k-points, 5 steps) to 49 s (256 k-points, 4 steps) on 16 vCPUs, summing to 90 s.", "r²SCAN single point with band energies (18 atoms, 256 k-points, bands at 102 k-points, spin-polarised): 56 s on 16 vCPUs (AMD EPYC).", "r²SCAN single point with density of states (18 atoms, 4×4×4 k-mesh, 8×8×8 k-mesh for the density of states, spin-polarised): 24 s on 16 vCPUs (AMD EPYC).", "r²SCAN+SOC single point with density of states (18 atoms, 4×4×4 k-mesh, 8×8×8 k-mesh for the density of states): 79 s on 16 vCPUs (AMD EPYC).", "Together these used 2.5 vCPU-hours."]}}